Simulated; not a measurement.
{"formula": "Pa5Zr", "space_group": "C2/m", "property": "orbital make-up of the electronic states", "method": {"name": "r²SCAN, with Löwdin's projections of the states", "program": "our DFT code", "known_error": "In our tests on 61 crystals, our DFT code and VASP agreed within 0.05 eV on a centre and 1 point on a share nine times in ten, but another choice of orbitals often changes a share by 10 to 60% of itself, and typically moves a centre by 0.1 eV, or by 0.3 for an early metal's d and 0.7 for a metal's p."}, "notes": ["Our DFT code projects the states on free atoms' orbitals, made orthogonal by Löwdin's method, and our own script averages over energy, so counts and shares are approximate.", "A shell's centre is the mean energy of the middle 80% of its filled states, over all its element's atoms, and its marks are the means around their 10% and 90% points. Its count includes its share of the bonds, so a formally empty shell has one too.", "Energies are from the Fermi level, and states are counted down to −12 eV, or −17 for Pa 6d and Zr 4d. A shell may have gaps between its marks, so its centre is a mean and needn't be a level. Weight in a distant band can pull a mark far out, and the centre too.", "In reality the 5f states of Pa are much changed by spin–orbit coupling and by correlation, which are left out, so their figures are only a rough guide.", "Densities of states are of both spins, and are converged to about 5%, except beside narrow peaks and in dips. Those at the Fermi level are averaged over about 0.1 eV, so beside a steep edge they take in its tail.", "The rest of the states lies in shells that aren't named, such as most elements' outer s, or in no orbital, as between the atoms. Most metals' empty p shells aren't projected on, so their neighbours' counts and shares take in part of that weight.", "The d shell of Pa is wide enough to take in part of the neighbours' states, so its weight in the filled states and at the Fermi level can be too high.", "The remaining notes are on the crystal's structure and ground state.", "Few compounds of Pa have been made, so a missing competing phase is likelier than usual.", "DFT can miss strong correlation in the 5f bands of protactinium, so the real states at the Fermi level may be quite different."], "values": {"filled_shells": {"Pa 6d": {"electrons_per_atom": 2.9, "centre_eV": -1.89, "lower_mark_eV": -3.2, "upper_mark_eV": -0.6}, "Pa 5f": {"electrons_per_atom": 1.6, "centre_eV": -0.94, "lower_mark_eV": -2.2, "upper_mark_eV": -0.1}, "Zr 4d": {"electrons_per_atom": 2.8, "centre_eV": -1.32, "lower_mark_eV": -2.7, "upper_mark_eV": -0.3}}, "states_at_the_fermi_level_per_eV_per_atom": 1.75, "mean_states_per_eV_per_atom_in_ranges_from_the_fermi_level": {"−1.5 to 0 eV": 1.61, "−0.3 to 0 eV": 1.49, "0 to 0.3 eV": 2.03, "0 to 1.5 eV": 3.03}, "shares_at_the_fermi_level_percent": {"Pa 5f": 61, "Pa 6d": 25, "Zr 4d": 8, "the rest": 6}, "states_at_the_fermi_level_per_eV_per_atom_of_its_element": {"Pa 6d": 0.53, "Pa 5f": 1.28, "Zr 4d": 0.81}}, "structure": {"cell": {"a": 12.192, "b": 3.182, "c": 7.889, "beta": 108.41}, "sites": [["Pa", "2a", 0, 0, 0], ["Pa", "4i", 0.3278, 0, 0.6673], ["Pa", "4i", 0.3307, 0, 0.1621], ["Zr", "2c", 0, 0, 0.5]], "relaxed_in": "r²SCAN", "starting_structure": "a calculated one from the Alexandria database"}, "ground_state": {"method": "r²SCAN", "program": "our DFT code", "energy_above_hull_meV_per_atom": 14, "magnetic_order": "none"}, "notes_on_the_results": {"notes": ["Within 1.5 eV of the Fermi level the density of states, per eV and atom and averaged over about 0.1 eV, is highest (4.22) at +1.20 eV. Within 1.5 eV of the Fermi level it is lowest (1.34) at −0.35 eV."]}, "run_times": {"this_property": ["Our DFT code, r²SCAN single point with density of states (6 atoms, 720 k-points, 3,969-point k-mesh for the density of states): 96 s on 16 vCPUs (Intel Xeon)."]}}